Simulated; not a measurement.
{"formula": "BaGa2Se4", "space_group": "Cccm", "property": "point defect", "of": {"defect": "Br on Se's site", "site": ["Se", "8l", 0.2405, 0.9131, 0]}, "method": {"name": "HSE06 supercell at one k-point, with the atoms held where r²SCAN+rVV10 left them after a search in PBEsol, and corrected for its size", "program": "VASP 6.6.1, with our DFT code for the band gap and the permittivities, and pydefect 0.10.1 for the correction"}, "notes": ["Charges from +1 to −1 were calculated, in a supercell of 56 atoms whose images lie 12.5 Å apart. There, at one mean-value k-point, away from Γ, VASP relaxed 13 defect structures with PBEsol, and then, with r²SCAN+rVV10, the best at each charge that the defect held. A relaxation stops, often at its first step in the second functional, once it is predicted to gain under 4 meV more in the first or 8 meV in the second, and that gain is counted. One that runs out of steps may have up to 50 meV left. The size correction (after Kumagai and Oba) uses a static permittivity of 8.0 to 10.9 by axis. Of two sites it is on the one that is lowest at a charge of +1, by 0.01 eV in PBEsol. Its other charges were started only there, and on another site its levels may differ.", "Only the nearest neighbours are listed, so longer bonds may be left out.", "The remaining notes are on the crystal's structure and ground state.", "The gap in r²SCAN+rVV10 is typically 20 to 30% too narrow, by our tests."], "caution": "Some of these results are doubtful; see the notes after them.", "structure": {"cell": {"a": 6.269, "b": 11.285, "c": 11.334}, "sites": [["Ba", "4a", 0, 0, 0.25], ["Ga", "8l", 0.0007, 0.2573, 0], ["Se", "8k", 0.25, 0.25, 0.163], ["Se", "8l", 0.2405, 0.9131, 0]], "relaxed_in": "r²SCAN+rVV10", "starting_structure": "a calculated one from the Materials Project"}, "values": {"host_band_gap_eV": 2.81, "stable_charges": null, "transition_levels": [{"charges": "+1/-1", "above_valence_band_eV": null, "below_conduction_band_eV": null}]}, "ground_state": {"method": "r²SCAN+rVV10", "program": "our DFT code", "energy_above_hull_meV_per_atom": 0, "magnetic_order": "none"}, "notes_on_the_results": {"notes": ["VASP then ran HSE06 on four of the defect's structures and on the perfect cell, with the atoms held. Those are the states that were stable in r²SCAN or might become so, and the hybrid hasn't tested any other charge. The valence-band top is the perfect cell's highest level, moved by r²SCAN's step from its k-point to the true top, and the gap of 2.8 eV is HSE06's by our DFT code.", "As the Fermi level rises through the gap, the defect's charge seems to go from +1 to −1. (+1/−1) isn't settled: at a charge of 0, the study in r²SCAN, with self-interaction taken out, traps its electron, and the hybrid binds it less than that study does, and by under 0.6 eV if at all, on a structure from that study. Whatever that state's energy, the charges +1 and −1 cross 2.54 eV above the valence-band top and 0.27 eV below the conduction-band bottom, so the donor level is at least that deep. The charge of −1 may not be stable at all, since the state at a charge of 0 may lie lower.", "Counting from the valence-band top, the study from r²SCAN+rVV10's energies, in the same gap, has (+1/0) at 2.33 eV; (0/−1) unsettled at 2.54 eV. That study's energy at a charge of 0 isn't plain r²SCAN's, whose self-interaction tends to spread a carrier. The trapped electron's energy is taken from its orbital, as calculated in the same structure without that carrier. Not all of that study's levels are settled.", "At a charge of +1, it has 2 Ga at 2.53 to 2.66 Å and 2 Ba at 3.47 Å, where Se had 2 Ga at 2.40 to 2.45 Å and 2 Ba at 3.36 Å. At a charge of −1, it has 2 Ga at 2.46 to 3.07 Å and 1 Ba at 3.34 Å, where Se had 2 Ga at 2.40 to 2.45 Å and 2 Ba at 3.36 Å (of which 1 Ba is now 3.84 Å away), and lies 0.9 Å off the site.", "With self-interaction taken out, the study in r²SCAN traps an electron 0.48 eV from the conduction-band bottom, at a charge of 0. Methods can differ by half an eV or more on such a carrier, even on one structure.", "These further numbers aren't settled. A state at a charge of 0 isn't counted, since a carrier is bound less than in r²SCAN with its self-interaction taken out. If it is counted, then by HSE06's own states, at +1, 0 and −1, the metastable (+1/0) lies 0.22 eV below the conduction-band bottom.", "HSE06 often makes so wide a gap too narrow, by a few tenths of an eV or, in the widest, by over 2 eV, so levels may lie further from one edge or both than is given, and one just inside the true gap may be missed."], "on_the_method": {"known_error": "Twenty donors' levels were 0.13 eV from measured ones on average, but the eight deeper than 0.1 eV were 0.3 off and the worst 1.2."}}, "run_times": {"this_property": ["Our DFT code, r²SCAN single point, 2 runs (14 atoms): 8 s (24 k-points) and 24 s (108 k-points) on 4 vCPUs.", "Our DFT code, r²SCAN single point with band energies, 3 runs (14 atoms, 24 k-points): from 9 s (bands at 6 k-points) to 20 s (bands at 50 k-points) on 4 vCPUs, summing to 45 s.", "Our DFT code, HSE06 single point with band energies (14 atoms, 24 k-points, bands at 2 k-points): 2.6 min on 16 vCPUs (Intel Xeon).", "Our DFT code, r²SCAN single point with band energies (14 atoms, 75 k-points, bands at 4 k-points): 24 s on 4 vCPUs (Intel Xeon).", "Our DFT code, r²SCAN DFPT Γ-point phonons, permittivity and Born charges with their ground state (14 atoms, 48 k-points, further k-points of its own for the field's response): 2.1 min on 16 vCPUs (Intel Xeon).", "pydefect, finite-size charge corrections, 19 runs: 2 to 4 s each on 4 vCPUs, summing to 50 s.", "Its runs, timed or not, include those on the perfect crystal, and the semilocal search for the defect's structures."]}}